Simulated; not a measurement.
{"formula": "CsOsRhP2", "space_group": "I-4m2", "property": "orbital make-up of the electronic states", "method": {"name": "r²SCAN, with Löwdin's projections of the states", "program": "our DFT code", "known_error": "In our tests on 61 crystals, our DFT code and VASP agreed within 0.05 eV on a centre and 1 point on a share nine times in ten, but another choice of orbitals often changes a share by 10 to 60% of itself, and typically moves a centre by 0.1 eV, or by 0.3 for an early metal's d and 0.7 for a metal's p."}, "notes": ["Our DFT code projects the states on free atoms' orbitals, made orthogonal by Löwdin's method, and our own script averages over energy, so counts and shares are approximate.", "A shell's centre is the mean energy of the middle 80% of its filled states, over all its element's atoms, and its marks are the means around their 10% and 90% points. Its count includes its share of the bonds, so a formally empty shell has one too.", "Energies are from the Fermi level, and states are counted down to −12 eV, or −17 for Cs 5p and P 3p. A shell may have gaps between its marks, so its centre is a mean and needn't be a level. Weight in a distant band can pull a mark far out, and the centre too.", "Densities of states are of both spins, and are converged to about 5%, except beside narrow peaks and in dips. Those at the Fermi level are averaged over about 0.1 eV, so beside a steep edge they take in its tail.", "The empty d shell of Cs isn't projected on, though those of Ca, Sr and Ba are. So the other atoms' figures take in part of that weight, and can read up to about a fifth higher than they would beside one of those three.", "The rest of the states lies in shells that aren't named, such as most elements' outer s, or in no orbital, as between the atoms. Most metals' empty p shells aren't projected on, so their neighbours' counts and shares take in part of that weight.", "These states are calculated without spin–orbit coupling, which would split Cs 5p and Os 5d."], "structure": {"cell": {"a": 3.97, "c": 14.421}, "sites": [["Cs", "2a", 0, 0, 0], ["Os", "2c", 0, 0.5, 0.25], ["Rh", "2d", 0, 0.5, 0.75], ["P", "4e", 0, 0, 0.334]], "relaxed_in": "r²SCAN", "starting_structure": "a calculated one from the Open Quantum Materials Database"}, "values": {"filled_shells": {"Cs 5p": {"electrons_per_atom": 6.0, "centre_eV": -9.42, "lower_mark_eV": -9.9, "upper_mark_eV": -8.8}, "Os 5d": {"electrons_per_atom": 7.2, "centre_eV": -2.97, "lower_mark_eV": -6.4, "upper_mark_eV": -0.8}, "Rh 4d": {"electrons_per_atom": 8.3, "centre_eV": -3.24, "lower_mark_eV": -5.9, "upper_mark_eV": -1.1}, "P 3p": {"electrons_per_atom": 3.6, "centre_eV": -4.1, "lower_mark_eV": -6.3, "upper_mark_eV": -1.2}}, "states_at_the_fermi_level_per_eV_per_atom": 0.25, "mean_states_per_eV_per_atom_in_ranges_from_the_fermi_level": {"−1.5 to 0 eV": 0.69, "−0.3 to 0 eV": 0.31, "0 to 0.3 eV": 0.2, "0 to 1.5 eV": 0.2}, "shares_at_the_fermi_level_percent": {"P 3p": 34, "Os 5d": 31, "Rh 4d": 23, "the rest": 12}, "states_at_the_fermi_level_per_eV_per_atom_of_its_element": {"Os 5d": 0.39, "Rh 4d": 0.28, "P 3p": 0.21}}, "ground_state": {"method": "r²SCAN", "program": "our DFT code", "energy_above_hull_meV_per_atom": 0, "magnetic_order": "none"}, "notes_on_the_results": {"notes": ["Within 1.5 eV of the Fermi level the density of states, per eV and atom and averaged over about 0.1 eV, is highest (1.12) at −1.35 eV. It stays above half of that from −2.43 to −0.58 eV, which reaches beyond those 1.5 eV. Within 1.5 eV of the Fermi level it is lowest (0.14) at +0.45 eV."]}, "run_times": {"this_property": ["Our DFT code, r²SCAN single point with density of states (5 atoms, 9×9×9 k-mesh, 17×17×17 k-mesh for the density of states): 33 s on 16 vCPUs (Intel Xeon)."]}}